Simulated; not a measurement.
{"formula": "MgTi2O5", "space_group": "Cmcm", "property": "the gap and the moments in a hybrid functional", "method": {"name": "a hybrid functional, starting from the crystal as relaxed in r²SCAN", "program": "dft", "settings": {"hybrid": "PBE0"}, "run_in": "PBE0", "as_run": ["The DFT code calculated the crystal as relaxed in r²SCAN, with no atom moved, in PBE0, which has 25% exact exchange at every range, with the rest of exchange and correlation from PBE."], "in_general": "Bands and any moments are made self-consistent in the hybrid from the ground state's magnetic order, with atoms held and without spin–orbit coupling. The less a crystal screens, the more exact exchange it needs. In our tests against 125 nonmagnetic solids' measured gaps, HSE06 was mostly nearer where PBE0 gave under 5 eV, which averaged 0.5 too wide. PBE0 was nearer above. Beyond 6.5 eV both fell short. The DFT code gives the levels and the moments, and our own scripts find the band edges among them.", "caveats": ["Real samples have Mg and Ti partly exchanged. This is the fully ordered structure."]}, "notes": ["The DFT code calculated the crystal as relaxed in r²SCAN, with no atom moved, in PBE0, which has 25% exact exchange at every range, with the rest of exchange and correlation from PBE."], "values": {"band_gap_by_PBE0_in_eV": 5.24}, "structure": {"cell": {"a": 3.728, "b": 9.724, "c": 10.015}, "sites": [["Mg", "4c", 0, 0.196, 0.25], ["Ti", "8f", 0, 0.1328, 0.5672], ["O", "4c", 0, 0.7833, 0.25], ["O", "8f", 0, 0.0465, 0.113], ["O", "8f", 0, 0.3137, 0.0623]], "relaxed_in": "r²SCAN", "starting_structure": "a calculated one from the Materials Project"}, "notes_on_the_results": {"notes": ["Band gap (PBE0): 5.24 eV, indirect, from Γ to the zone-boundary point k = (0, 1, 0). The least direct gap is 5.29 eV, at Γ. r²SCAN's own gap is 3.26 eV, and its least direct gap is 3.31 eV. Here k is in the reciprocal axes of the conventional cell."]}, "run_times": {"this_calculation": ["PBE0 single point with band energies (16 atoms, 30 k-points, bands at 5 k-points): 33 s on 16 vCPUs (AMD EPYC)."]}}